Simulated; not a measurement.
{"formula": "Y2Pt4CuGe3", "space_group": "P-4m2", "property": "relaxed structure and formation energy", "method": {"name": "r²SCAN", "program": "our DFT code", "known_error": "On alloys and other crystals with few anions or none in our tests, it missed measured formation enthalpies by 0.05 eV per atom and volumes by 1.5% on average. Its competing phases and elements may have used any of our builds. Put on one zero, their energies agreed within 0.13 meV per atom in nine of ten, but about one magnetic run in fifty ended in another state."}, "notes": ["A learned potential took the relaxation's first steps, and DFT finished it. No distortion of lower symmetry was looked for, except any that an order of spins or orbitals brings, so the crystal may be unstable against one.", "The values with spin–orbit coupling rest on a further run, with no atom moved. All the others leave it out. In our tests on six compounds, our DFT code and VASP differed by 0.01 eV per atom on average in the coupling's effect on the formation energy.", "The hull is built from a list of measured and predicted phases of these elements, in the same method. Most of those were relaxed by a learned potential and then loosely by DFT, which in a few left the potential's cell as it was.", "In our tests the cohesive energies of 22 transition metals missed by 0.4 eV per atom on average, and a compound carries its elements' errors in proportion.", "The states at the Fermi level are averaged over about 0.1 eV.", "A label such as Pt1 counts that element's sites, in the structure's order.", "The formation energy is relative to hcp Y (ferromagnetic in r²SCAN, unlike the real metal; the moments lower that metal by about 40 meV per Y atom), fcc Pt, fcc Cu and diamond Ge.", "Our list of phases has no other structure of this formula, so none was compared."], "values": {"formation_energy_eV_per_atom": -0.895, "energy_above_hull_meV_per_atom": 20, "cohesive_energy_eV_per_atom": 5.54, "band_gap_eV": 0.0, "states_at_fermi_level_per_eV_per_atom": 0.47, "unenhanced_sommerfeld_coefficient_mJ_per_K2_per_mol_of_atoms": 1.11, "density_g_per_cm3": 11.38, "volume_Å3_per_atom": 18.09, "magnetic_order": "none", "formation_energy_with_spin_orbit_eV_per_atom": -0.878, "band_gap_with_spin_orbit_eV": 0.0, "states_at_fermi_level_with_spin_orbit_per_eV_per_atom": 0.48, "dimensions_of_bonding": 3, "is_polar": false, "nearest_neighbours_Å": {"Pt–Ge": 2.38, "Pt–Cu": 2.49, "Y–Pt": 3.19}, "neighbours": {"Y": "8 Pt (4 at 3.19 and 4 at 3.37 Å), 2 Cu at 3.23 Å and 6 Ge (2 at 3.23 and 4 at 3.24 Å)", "Pt1 and Pt2": "4 Ge at 2.51 Å, 4 Pt at 2.99 Å and 4 Y at 3.37 Å", "Pt3": "3 Ge (1 at 2.38 and 2 at 2.49 Å), 2 Cu at 2.49 Å and 4 Y at 3.19 Å", "Cu": "4 Pt at 2.49 Å, 4 Ge at 2.99 Å and 4 Y at 3.23 Å [distorted cuboctahedron]", "Ge1": "4 Pt at 2.49 Å, 4 Cu at 2.99 Å and 4 Y at 3.23 Å [distorted cuboctahedron]", "Ge2": "5 Pt (1 at 2.38 and 4 at 2.51 Å) and 4 Y at 3.24 Å"}, "lowest_mixture_of_other_formulas": [{"formula": "YPt2Ge2", "space_group": "P2_1/c", "share_of_atoms": 0.5, "formation_energy_eV_per_atom": -0.951, "structure_is_by_analogy": true}, {"formula": "YPt2Ge", "space_group": "Pnma", "share_of_atoms": 0.4, "formation_energy_eV_per_atom": -1.101, "structure_is_by_analogy": true}, {"formula": "Cu", "share_of_atoms": 0.1}], "energy_above_that_mixture_meV_per_atom": 20}, "structure": {"cell": {"a": 4.222, "c": 10.149}, "sites": [["Y", "2g", 0, 0.5, 0.2587], ["Pt", "1a", 0, 0, 0], ["Pt", "1b", 0.5, 0.5, 0], ["Pt", "2g", 0, 0.5, 0.6307], ["Cu", "1c", 0.5, 0.5, 0.5], ["Ge", "1d", 0, 0, 0.5], ["Ge", "2g", 0, 0.5, 0.8653]], "relaxed_in": "r²SCAN", "before_relaxation": {"source": "a calculated one from the Alexandria database", "space_group": "P-4m2", "cell": {"a": 4.253, "c": 10.252}, "sites": [["Y", "2g", 0, 0.5, 0.2593], ["Pt", "1a", 0, 0, 0], ["Pt", "1b", 0.5, 0.5, 0], ["Pt", "2g", 0, 0.5, 0.6318], ["Cu", "1c", 0.5, 0.5, 0.5], ["Ge", "1d", 0, 0, 0.5], ["Ge", "2g", 0, 0.5, 0.8655]]}}, "notes_on_the_results": {"notes": ["No lower state came from starting with parallel or opposed spins."]}, "run_times": {"relaxation_and_ground_state": ["The learned potential PET-MAD, first guess at the structure, which DFT may not use (10 atoms): 15 s on 4 vCPUs (AMD EPYC).", "Our DFT code, r²SCAN single point, 9 runs (10 atoms): from 14 s (216 k-points, light settings) to 30 s (486 k-points) on 4 vCPUs (AMD EPYC), summing to 3.2 min.", "Our DFT code, r²SCAN single point, 3 runs (20 atoms, spin-polarised, light settings): from 18 s (98 k-points) to 31 s (128 k-points) on 16 vCPUs (AMD EPYC), summing to 74 s.", "Our DFT code, r²SCAN relaxation (10 atoms, 200 k-points, 5 steps): 32 s on 4 vCPUs (AMD EPYC).", "Our DFT code, r²SCAN single point with band energies (10 atoms, 256 k-points, bands at 126 k-points): 13 s on 16 vCPUs (AMD EPYC).", "Our DFT code, r²SCAN single point with density of states (10 atoms, 147 k-points, 1,176-point k-mesh for the density of states): 37 s on 4 vCPUs (AMD EPYC).", "Our DFT code, r²SCAN+SOC single point with density of states (10 atoms, 147 k-points, 1,176-point k-mesh for the density of states): 37 s on 16 vCPUs (AMD EPYC).", "Together these used 51 vCPU-minutes."]}}